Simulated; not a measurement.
{"property": "capture of carriers at a defect's level", "host": "4H-SiC", "formula": "SiC", "space_group": "P6_3mc", "defect": "Be on a site of Si next to P on a site of Si", "symbol": "Be_Si–P_Si", "level": "(0/-1)", "lies_on": "the hexagonal site of Si and the quasi-cubic site of Si", "series": ["Capture at the levels of Be_Si–P_Si in 4H-SiC", "Capture at the (0/-1) level of Be_Si in 4H-SiC, alone and with a neighbouring defect", "Capture at the (0/-1) level of P_Si in 4H-SiC, alone and with a neighbouring defect"], "method": "Every value is calculated by DFT, and not measured, in our plane-wave PAW DFT code. Each is under its method's name: the screened hybrid HSE06; DD-r²SCAN, which is r²SCAN with a share of 1/ε∞ = 0.151 of unscreened exact exchange; the middle-range hybrid HISS; or plain r²SCAN, whose gap is too narrow. The cell has 160 sites, on r²SCAN's lattice, with a shifted 2×2×2 k-mesh and smooth cutoffs centred on 390 eV (HSE06, DD-r²SCAN, HISS and r²SCAN). Each charge's start came from a search of many sites, shapes and spins in r²SCAN and HSE06, on an earlier build. HSE06 relaxed those starts. To find two states that a downhill path joins, one charge's structure is then given the other charge and relaxed. Each method relaxed both states at those spins, and followed each along the line through the minima, with closed shells kept unpolarised. Lower electronic states were searched for at both minima's structures, and not at the other points. The points take a looser SCF tolerance than the default, which moved a test's energy by under 0.2 meV. Where the carrier leaves its orbital on the defect, the difference of the two curves is extended as a straight line. Levels have Kumagai and Oba's correction (Phys. Rev. B 89, 195205), and count from that method's own band edges. The ions beyond the cell are added, as a second vibration that a point charge displaces, to the relaxation energies, Huang–Rhys factors, light, barriers and cross-sections. Cross-sections follow Alkauskas, Yan and Van de Walle (Phys. Rev. B 90, 075202), on each method's anharmonic curves. All take HSE06's electron–phonon coupling with the bands within 26 meV of the edge, uncorrected for the cell's charge, and a point charge's Sommerfeld factor at HSE06's harmonic mean mass. That analysis is by our own code. There is no spin–orbit coupling, dispersion term, vibrational entropy or narrowing of the gap by vibrations.", "lab_check": {"result": "This kind missed most of the marks that were set before it was compared with measurements. Only its levels passed. The figures are HSE06's, mostly for Si, Ge and GaN, and no gate oxide or silicon nitride was checked.", "levels": "Passed in HSE06 and DD-r²SCAN, and missed in the other two. 55 of 57 were found, and missed by 0.13 eV on average (10% of the gap), and by up to 0.67. DD-r²SCAN's missed by 0.13, HISS's by 0.18 and r²SCAN's by 0.28. Differences within a host missed by 0.14 eV, which is 90% of their mean size, though those over 0.2 eV had the right sign in 93% of pairs. The only three in oxides (Ga₂O₃ and ZnO) were all about 0.4 eV too shallow (34 to 71% of their depth). HSE06's gaps of GaN and AlN are 8% too narrow, and the other hybrids' 5 to 16% too wide. Oxides' gaps may be further off.", "relaxation_energies": "Missed. 20 were too large by 0.17 eV on average (53% of the measured mean), as an offset and not a factor, and the other hybrids' were larger still. In GaN about 0.07 eV of that comes from how the measured ones are defined. Changes within a host were good to 28%, and those over 0.1 eV had the right sign in 96% of pairs. Ten phonon energies were 37% too low, largely as they leave out the ions beyond the cell.", "light": "Missed. All 16 energies were too low, by 0.45 eV on average (17%; DD-r²SCAN's missed by 12% and HISS's by 11%) and by up to 1.3 in ZnO, though changes over 0.2 eV within a host all had the right sign. Ten widths in GaN were within 11% on average, but their order was unreliable.", "cross_sections": "Missed badly. 30 of 44 got a value. The 16 that release under three times their relaxation energy were off by a median factor of 10, and by up to 10⁵. The other 14 were off by a median factor of about 6,000, and by up to 10¹⁰ or more, nearly all too low, as were all 7 at attractive centres.", "barriers": "Missed. The cross-sections' own had a value for only 11, which missed by 0.02 eV on average, or as much as their size. Of the 16 classical barriers on the curves, 8 were under 0.1 eV, and the rest were 0.12 to 2.3 eV. So a high barrier or a small cross-section here doesn't show that the real capture is slow."}, "known_error": "A random sample, of 69 levels of 25 defects, was repeated in HSE06 in a cell about twice as large, at one k-point. In gaps over 2 eV the levels moved by 0.3% of the gap on average, the relaxation energies by 1.5% of their mean and the barriers by 5% of theirs. In narrower gaps those were 1.3%, 7% and 27%, the last mostly in a few cases. Cross-sections typically moved under twofold, but at worst by over 10⁵ (in Ge). By the later, fuller set of those repeats, about one in nine distances between the minima, and one in seven Huang–Rhys factors, moved by 10% or more. Searching 26 crossings in all coordinates changed their barriers by about 20% of their mean, and lowered 5 by over 0.1 eV. In a small cell, VASP's HSE06 repeated 172 sums of the two relaxation energies to 0.3% of their mean in the wider gaps, and to 0.5% in the narrower. In one more it ended in another electronic state, and was 55% higher. A barrier that rests on an extended curve is rough. Searching 61 defects again, with three times the random moves, found a lower state at 7 of their 183 stable charges (4%).", "definitions": "Q is the mass-weighted distance along the straight line from the higher charge's minimum (x = 0) to the lower's (x = 1). A charge's relaxation energy is its energy at the other's structure above its own minimum. Its phonon energy is from the cell's curvature along Q about that minimum, and its Huang–Rhys factor counts the phonons in its relaxation. A barrier on the curves is the least classical energy at which the two states meet, with the carrier at its band's edge. Tunnelling or a crossing off the line can make a real activation energy far lower, and a repulsive centre's field adds to it. Marcus's is (released − λ)²/4λ, for the mean relaxation energy λ, where the two are within twofold. A capture is inverted if it releases more than the final charge's relaxation energy. Light's energies are vertical ones, between the level and that band's edge. They're given where they lie in the gap and both charges keep the carrier on the defect, and don't show that it glows. A width is at half height, for a Gaussian. It takes one vibration along the line for all those in the cell, and so is narrower than they would give wherever soft and stiff ones both take part. A cross-section is for direct capture by many phonons alone, into one final structure, and is the coefficient over √(3kT/m), with the density-of-states mass. It leaves out capture through excited or hydrogen-like states, other vibrations, Auger capture and light, so a real one can be far larger. The carrier is taken to be in its band, though many oxides trap holes by themselves. A host's atom between the sites, with an empty site beside it, has sometimes just swung aside by about 1 Å, with its bonds whole. A small v is a vacancy.", "notes_with_values_in_HSE06_unless_they_name_another_method": ["Some of these results are doubtful; see the notes after them."], "band_gap_eV": {"HSE06": 3.14, "DD-r²SCAN": 3.5, "HISS": 3.68, "r²SCAN": 2.61}, "level_above_valence_band_eV": {"HSE06": 0.72, "DD-r²SCAN": 0.9, "HISS": 1.06, "r²SCAN": 0.42}, "distance_between_the_minima_u½Å": {"HSE06": 1.15, "DD-r²SCAN": 1.21, "HISS": 1.33, "r²SCAN": 1.03}, "longest_move_of_an_atom_Å": {"HSE06": 0.25, "DD-r²SCAN": 0.26, "HISS": 0.29, "r²SCAN": 0.22}, "part_of_each_relaxation_energy_from_ions_beyond_the_cell_eV": 0.09, "states": [{"charge": 0, "net_spin_μB": 1, "structure_in_HSE06": "One P lies on a 4-fold site of Si, with 4 C at 1.78 to 1.83 Å. One Be lies on a 4-fold site of Si, with 4 C at 1.80 to 2.29 Å. Those two atoms are 2.93 Å apart.", "relaxation_is_a_rough_one_from_an_extended_curve_in": "HSE06, DD-r²SCAN and r²SCAN", "relaxation_energy_eV": {"HSE06": 0.52, "DD-r²SCAN": 0.57, "HISS": 0.72, "r²SCAN": 0.32}, "phonon_energy_meV": {"HSE06": 53, "DD-r²SCAN": 54, "HISS": 56, "r²SCAN": 49}, "Huang_Rhys_factor": {"HSE06": 8.8, "DD-r²SCAN": 9.7, "HISS": 12.0, "r²SCAN": 5.4}}, {"charge": -1, "net_spin_μB": 0, "structure_in_HSE06": "One P lies on a 4-fold site of Si, with 4 C at 1.76 to 1.84 Å. One Be lies on a 4-fold site of Si, with 4 C at 1.87 to 1.96 Å. Those two atoms are 3.06 Å apart.", "relaxation_energy_eV": {"HSE06": 0.75, "DD-r²SCAN": 0.81, "HISS": 0.92, "r²SCAN": 0.63}, "phonon_energy_meV": {"HSE06": 75, "DD-r²SCAN": 74, "HISS": 74, "r²SCAN": 74}, "Huang_Rhys_factor": {"HSE06": 9.6, "DD-r²SCAN": 10.0, "HISS": 12.0, "r²SCAN": 8.0}}], "electron_capture": {"reaction": "Be_Si–P_Si(0) + e⁻ → Be_Si–P_Si(-1)", "centre": "neutral", "energy_released_eV": {"HSE06": 2.42, "DD-r²SCAN": 2.6, "HISS": 2.62, "r²SCAN": 2.19}, "Marcus's_barrier_eV": {"HSE06": 1.27, "DD-r²SCAN": 1.32, "HISS": 0.99, "r²SCAN": 1.55}, "emitted_light_eV": {"HSE06": 1.67, "DD-r²SCAN": 1.79, "HISS": 1.7, "r²SCAN": 1.56}, "its_width_at_0_K_eV": {"HSE06": 0.54, "DD-r²SCAN": 0.55, "HISS": 0.56, "r²SCAN": 0.52}, "absorbed_light_that_frees_the_carrier_eV": {"HISS": 3.34}, "doubts_on_the_cross_section": "In HSE06 the capture releases over three times its relaxation energy, where one vibration gives far too little, and other routes usually take over.", "direct_multiphonon_cross_section_at_300_K_cm²": {"HSE06": 1.9e-22, "DD-r²SCAN": 3.2e-23, "HISS": 1.8e-22, "r²SCAN": 9.2e-22}, "its_range_among_the_hybrids_in_decades": 0.8, "in_HSE06": {"coupling_eV_per_u½Å": 0.042, "coupling_taken_at": "Be_Si–P_Si(0)", "Sommerfeld_factor_at_300_K": 1.0, "coefficient_at_300_K_cm³_per_s": 3.8e-15, "cross_section_cm²": {"150 K": 6.6e-23, "450 K": 9.7e-22}, "its_activation_energy_near_300_K_eV": 0.08}}, "hole_capture": {"reaction": "Be_Si–P_Si(-1) + h⁺ → Be_Si–P_Si(0)", "centre": "attractive", "energy_released_eV": {"HSE06": 0.72, "DD-r²SCAN": 0.9, "HISS": 1.06, "r²SCAN": 0.42}, "barrier_rests_on_an_extended_curve_in": "HSE06, DD-r²SCAN, HISS and r²SCAN", "barrier_on_the_curves_eV": {"HSE06": 0.03, "DD-r²SCAN": 0.07, "HISS": 0.04, "r²SCAN": 0.01}, "Marcus's_barrier_eV": {"HSE06": 0.0, "DD-r²SCAN": 0.02, "HISS": 0.02, "r²SCAN": 0.0}, "emitted_light_eV": {"HISS": 0.34}, "absorbed_light_that_frees_the_carrier_eV": {"HSE06": 1.47, "DD-r²SCAN": 1.71, "HISS": 1.98, "r²SCAN": 1.05}, "doubts_on_the_cross_section": "A value over 2.6e-14 cm² passes what s-wave scattering allows at 300 K, so it only shows that the capture is very fast.", "direct_multiphonon_cross_section_at_300_K_cm²": {"HSE06": 8.3e-13, "DD-r²SCAN": 4.5e-13, "HISS": 6.7e-13, "r²SCAN": 1.1e-12}, "its_range_among_the_hybrids_in_decades": 0.3, "in_HSE06": {"coupling_eV_per_u½Å": 0.14, "coupling_taken_at": "Be_Si–P_Si(0)", "Sommerfeld_factor_at_300_K": 13.0, "coefficient_at_300_K_cm³_per_s": 7.6e-06, "cross_section_cm²": {"150 K": 1.6e-12, "450 K": 5.7e-13}, "its_activation_energy_near_300_K_eV": -0.02}}, "agreement_between_methods": {"the_level_lies": {"in the gap's lower half": "HSE06, DD-r²SCAN, HISS and r²SCAN"}, "the_lower_barrier_on_the_curves_is": {"the hole's": "HSE06, DD-r²SCAN, HISS and r²SCAN"}, "the_electron's_capture_is": {"inverted": "HSE06, DD-r²SCAN, HISS and r²SCAN"}, "the_hole's_capture_is": {"inverted": "HSE06, DD-r²SCAN, HISS and r²SCAN"}, "range_of_λ_among_the_hybrids_as_percent_of_its_mean": 26}, "atoms_in_HSE06": {"orbital_that_takes_the_carrier": "By Löwdin's projections at x = 0.5 and one k-point, which can make like atoms differ, it has 48% on C7 (mostly p), 7% on C3 (mostly p) and 5% on C8 (mostly p), and 7% on the half of the atoms that is furthest from the defect.", "bonds_and_near_distances_that_change_most_Å_from_0_to_-1": ["C7–Be1 2.292 → 1.890", "C1–Be1 1.862 → 1.964", "C3–Be1 1.818 → 1.890", "C2–Be1 1.804 → 1.875", "C3–Si1 1.861 → 1.835", "Si2–C7 1.858 → 1.835"], "columns": "atom | place at x = 0, in Å from the defect's middle | move to x = 1, in Å | moments at x = 0 and 1, in μB | Bader charges likewise", "nearest_atoms": ["P1 | 0.75 -0.32 1.22 | -0.01 0.01 -0.01 | 0.00 0.00 | 2.55 2.56", "Be1 | -0.75 0.32 -1.22 | 0.00 0.23 -0.10 | 0.06 0.00 | 1.65 1.65", "C1 | -0.70 0.51 0.63 | 0.00 0.01 0.02 | 0.02 0.00 | -2.64 -2.63", "C2 | 0.77 -0.33 -1.93 | 0.01 -0.01 0.00 | 0.03 0.00 | -2.88 -2.88", "C3 | -2.30 -0.32 -1.92 | -0.01 -0.02 0.00 | 0.04 0.00 | -2.86 -2.87", "C4 | 2.25 0.52 0.62 | 0.00 0.00 0.00 | 0.00 0.00 | -2.61 -2.61", "C5 | 0.78 -2.04 0.62 | 0.00 0.00 0.00 | 0.00 0.00 | -2.61 -2.61", "C6 | 0.78 -0.34 3.05 | 0.00 0.00 0.00 | 0.00 0.00 | -2.62 -2.62", "C7 | -0.77 2.48 -1.98 | 0.00 -0.14 0.06 | 0.47 0.00 | -2.35 -2.87", "Si1 | -2.30 -2.08 -1.30 | 0.00 0.01 -0.01 | 0.01 0.00 | 2.85 2.85", "Si2 | 0.79 3.21 -1.29 | -0.05 -0.02 -0.02 | 0.04 0.00 | 2.86 2.85", "Si3 | -0.77 2.32 -3.84 | 0.00 0.00 0.07 | 0.04 0.00 | 2.87 2.86", "C8 | 0.78 5.00 -1.93 | 0.00 0.00 0.00 | 0.04 0.00 | -2.83 -2.86"]}, "curves_in_HSE06": {"columns": "x | Q in u½Å | the cell's energy in eV above its own minimum, of Be_Si–P_Si(0) | of Be_Si–P_Si(-1). Brackets mark a point that the curve leaves out, as one charge's electrons are changing their state there or before it, and a dash one that wasn't obtained.", "points": ["-2.32 | -2.68 | 2.598 | 5.371", "-1.72 | -1.98 | 1.404 | 3.788", "-1.14 | -1.31 | 0.607 | 2.501", "-0.57 | -0.65 | 0.147 | 1.456", "0.00 | 0.00 | 0.000 | 0.660", "0.25 | 0.29 | 0.028 | 0.394", "0.50 | 0.58 | 0.108 | 0.187", "0.75 | 0.86 | 0.235 | 0.050", "1.00 | 1.15 | (0.380) | 0.000", "1.43 | 1.64 | (0.551) | 0.187", "1.74 | 2.00 | – | 0.654", "2.02 | 2.33 | – | 1.461", "2.28 | 2.63 | – | 2.674"]}, "host_crystal": {"primitive_cell_Å": ["3.0779 0.0000 0.0000", "-1.5390 2.6655 0.0000", "0.0000 0.0000 10.0772"], "supercell_matrix": [[0, 4, 0], [2, -1, -1], [-5, -2, 0]], "nearest_image_Å": 12.3, "means_over_directions_in_r²SCAN": {"optical_permittivity": 6.64, "static_permittivity": 10.0, "mean_longitudinal_optical_phonon_meV": 121}, "masses_of_one_band_and_valley_in_HSE06": {"electron": {"density_of_states": 0.35, "harmonic_mean": 0.34}, "hole": {"density_of_states": 1.6, "harmonic_mean": 0.68}}}, "notes_on_the_results": {"notes_with_values_in_HSE06_unless_they_name_another_method": ["In HISS the carrier changes its orbital on the defect between the minima. The curves keep to one orbital, so barriers beyond that change are less sure."]}, "run_times": ["HSE06 relaxation and search for lower electronic states in our DFT code, 3 runs (160 atoms): 21 to 22 s each on one H100.", "HSE06 in our DFT code: both charges' relaxations, the points of both curves, and the searches for lower electronic states (160 atoms): 229 s on one H100.", "HSE06 relaxation of the perfect supercell, and band edges in the primitive cell, in our DFT code (160 atoms): 12 s on one H200.", "HSE06 electron–phonon couplings with the band edges in our DFT code (160 atoms): 94 s on one H100.", "DD-r²SCAN in our DFT code: both charges' relaxations, the points of both curves, and the searches for lower electronic states (160 atoms): 203 s on one H100.", "DD-r²SCAN relaxation of the perfect supercell, and band edges in the primitive cell, in our DFT code (160 atoms): 15 s on one H100.", "HISS in our DFT code: both charges' relaxations, the points of both curves, and the searches for lower electronic states (160 atoms): 211 s on one H100.", "HISS relaxation of the perfect supercell, and band edges in the primitive cell, in our DFT code (160 atoms): 33 s on one H200.", "r²SCAN in our DFT code: both charges' relaxations, the points of both curves, and the searches for lower electronic states (160 atoms): 819 s on 32 vCPUs (AMD EPYC 9755).", "r²SCAN relaxation of the perfect supercell, and band edges in the primitive cell, in our DFT code (160 atoms): 17 s on 32 vCPUs (AMD EPYC)."]}